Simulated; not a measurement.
{"formula": "Pd3Au", "space_group": "Pm-3m", "property": "electric field gradients and quadrupole couplings", "method": {"name": "r²SCAN", "program": "our DFT code", "known_error": "In our tests on 74 crystals, none a known magnet or with a U, 83 quadrupole couplings lay typically 10% from the measured ones, but small ones can be far off, and in four salts with nearly degenerate d orbitals Fe's Mössbauer splittings were mostly 1.6 to 3 times too large."}, "notes": ["The gradients are for atoms at rest. Vzz is the tensor's principal value of largest size. A coupling is the size of eQVzz/h, for the isotope's tabulated quadrupole moment Q (Stone, IAEA, INDC(NDS)-0833, 2021).", "Spin–orbit coupling is left out, which can move the gradients at and beside Au. In our tests it moved some heavy elements' by next to nothing, and Bi's in Bi₂Se₃ by over half.", "The gradient at Pd is what is left of large parts that cancel. In our repeats of gradients over 0.3 × 10²¹ V/m² that passed our other checks, our DFT code's and VASP's sizes differed by over a quarter at 3 of 36 sites of Pd and 12 of 55 of Pt.", "The gradients are those of the magnetic state, whose order, uneven filling of the orbitals or slight distortion can give a site a gradient or an asymmetry that the structure's symmetry forbids. Where it makes a site's atoms differ, the largest is given. An NQR line leaves out the hyperfine field of that order, which would split it."], "caution": "The crystal's structure or ground state is in some doubt; see the notes after the results.", "values": {"sites": {"Pd": {"Vzz_1e21_V_per_m2": 2.78, "asymmetry": 0.0, "Vzz_axis": "along ⟨100⟩", "isotope": "105Pd", "quadrupole_coupling_size_MHz": 44.4, "highest_NQR_line_MHz": 13.3}, "Au": {"Vzz_1e21_V_per_m2": 0.0}}}, "structure": {"cell": {"a": 3.964}, "sites": [["Pd", "3c", 0, 0.5, 0.5], ["Au", "1a", 0, 0, 0]], "relaxed_in": "r²SCAN", "starting_structure": "a calculated one from the Materials Project"}, "ground_state": {"method": "r²SCAN", "program": "our DFT code", "energy_above_hull_meV_per_atom": 0, "magnetic_order": "ferromagnetic", "kind_of_order_is_decided_in_this_method": false}, "notes_on_the_results": {"notes": ["Among the atoms of Pd, Vzz lies along 3 different directions.", "By Löwdin's projections, Pd's d orbitals hold 9.33 electrons, and dxy + dx²−y² − (dxz + dyz)/2 − dz² is +0.04, with z along the axis of Vzz. These counts move charge from anions to cations, so they compare only between sites with like neighbours, and to about 0.03 electron. A positive imbalance makes Vzz more positive, but uneven p orbitals, which aren't counted, often outweigh it.", "The remaining notes are on the crystal's structure and ground state.", "The magnetic order is undecided, since the lowest states are too close to rank with confidence. DFT often gives a metal weak moments that the real one lacks, so this one's may not be real.", "The moments vanish in a run with spin–orbit coupling, so the magnetic order that is given may exist only without it."]}, "run_times": {"this_property": ["Our DFT code, r²SCAN single point with electric field gradients (4 atoms, 16,000 k-points, spin-polarised): 36 s on 16 vCPUs (AMD EPYC).", "Our DFT code, r²SCAN single point with electric field gradients (4 atoms, 6,912 k-points, spin-polarised): 42 s on 4 vCPUs (AMD EPYC).", "Our DFT code, r²SCAN single point (4 atoms, 3,456 k-points, spin-polarised): 19 s on 4 vCPUs (AMD EPYC).", "Together these used 14 vCPU-minutes."]}}